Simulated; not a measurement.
{"film": "amorphous In–Ga–Zn oxide (In:Ga:Zn = 1:1:4)", "defect": "one N in place of an O", "series": "N atoms in place of O in amorphous In–Ga–Zn oxide (In:Ga:Zn = 1:1:4), from site to site", "method": "Plane-wave PAW DFT in our DFT code, at the one k-point (¼, ¼, ¼) and at the film's own fixed lattice. r²SCAN found the structures, with the middle of a smooth cutoff at 330 eV in the searches and then at 540 eV. HSE06, DD-PBE0 and HISS are single points at those structures, at 510 eV. DD-PBE0 has 1/ε∞ = 0.272 of exact exchange, by the film's calculated ε∞, and HISS is a double range-separated hybrid. An even number of electrons was relaxed without spin, and then tested for a lower magnetic state in r²SCAN, but not in the hybrids. \"HSE06, relaxed\" is no single point, but has each structure converged again in HSE06. At each charge DFT relaxed starting structures about the site. Where a first round of those gave a form of the wanted sort, with an even number of electrons, a learned potential proposed more. The lowest form of that sort was taken, which needn't be the lowest in the cell. Where hops were searched, it then settled, step by step, into any lower minimum that it reaches with its charge kept, either over less than 0.2 eV or, if that minimum is no hop away, by a way no higher than its lowest hop. The film wasn't annealed about it. At −1 it's the ion N³⁻ at the chosen O's site, or within 2.5 Å of it. At 0 that N has one hole, and at +1 it's bonded to a neighbouring O, wherever the two then lie. A lone N with two holes, or one that is bonded to several O, wasn't searched. A single hole counts as trapped if two atoms have at least 0.45 of its spin in r²SCAN, by Hirshfeld's moments. r²SCAN tends to spread a hole, and to distort the film too little about it. It may find none where a hybrid would, and the hybrids' single points may bind one too weakly. That, or a missed form, would make the correlation energy U too low. A formation energy has the Fermi level at the same method's conduction edge, counts N from ½N₂ and O from ½O₂ at rest, and has Kumagai and Oba's correction for a charge's images. A level (q/q′) is the Fermi level at which those charges' lowest forms tie. Unless they say otherwise, levels are counted from the same method's conduction edge in the perfect cell, with its atoms at rest, so a positive one is in the band. The valence edge is that cell's highest filled level, and a level under it means that the holes would rather be in the band. Two charges' forms may lie at different places, and what is calculated from both then includes the energy of that move. The edges are from a 2×2×2 mesh through Γ. Electrons that spread over more than a quarter of the atoms are the band's, and give no value. Atoms' charges and spins, lengths and harmonic wavenumbers are r²SCAN's, the last with all but the defect's own atoms held. A free energy adds the ideal gases, those atoms' modes and an O₂'s spin states, less the chosen O's three modes for each O of the film that those atoms include or replace, and no other change in the film's vibrations or edges. To see whether the glass itself had relaxed, each of r²SCAN's forms was undone and relaxed, which can miss a gain. A form one hop away wasn't, and may include one. It's the end of a hop that was recorded, and others may end lower. In, Ga and Zn count as bonded to O, F or N within 2.65, 2.35 and 2.5 Å, and to Cl within 0.35 more. Two anions are bonded within 2.1 Å, or 2.3 with Cl. A metal's count of O leaves out an added O₂. Its bond to O is broken or made if it passes that length by 0.15 Å on both sides. Coordinates are in Å from the middle of the defect's anions, or from the O that has most of a lone hole, as are a form's distances to the chosen site and to other forms. The film's change leaves out any atom that is added or taken out, with its bonds.", "film's_making": "The film is modelled by 6 cubic, periodic and stoichiometric cells of 156 atoms, with no surface and no hydrogen of their own. A learned potential cooled each from a melt, at 10 K/ps from 1,900 to 700 K, at no pressure. 2 more of this film's cells were dropped for beginning to crystallise. r²SCAN relaxed the cells to zero pressure, though a cube keeps a shear stress of about 1 GPa, and aged them: it put a vacancy (neutral, and +2) or a proton at each O, or a hydride beside each metal atom, relaxed, undid that and relaxed again, and kept any form that was over 0.04 eV lower with no O–O or metal–metal bond. A wider search can still find lower ones. A sputtered or ALD film isn't made so, and its structure may differ.", "known_errors": "At 30 sites of ten such defects in three compositions, r²SCAN's search was repeated with up to twice the starts and other random shakes. Of their 55 forms, 51 kept their energy within 0.05 eV. The other four differed by 0.3 to 0.5 eV (20 to 35% of r²SCAN's mean gap), two each way, so a search can miss a lower form. In cells four times as large, relaxed again in r²SCAN at the lower cutoff and with no new search, 55 formation energies moved by 0.13 eV, and 39 levels by 0.12 (root mean squares; both about 9% of that gap). Those of charged added O, of two holes and of two trapped electrons moved by up to 0.5. At the same structures, 16 r²SCAN levels differed in VASP by 0.04 eV, and 47 formation energies by 0.08 (root mean squares; 3 and 6% of that gap). From each method's conduction edge, 27 two-electron levels of added O, and of N, F or Cl in an O's place, lay on average 0.60 eV higher in r²SCAN than in the RPA with G₀W₀'s edge, and 0.42 higher in HSE06 (20 and 14% of G₀W₀'s gap). DD-PBE0's and HISS's differed from the RPA's by 2 and 4% of it (root mean squares).", "lab_check": "No energy or level of this defect in an amorphous film was compared with a measurement, so those and their trends with composition are unchecked. In crystals, the enthalpies of making Zn₃N₂, GaN and InN from their metals' oxides and N₂, with O₂ given off, were compared with measured ones, at 298 K and with r²SCAN's harmonic modes. HSE06's were 8% too low (0.39 eV for each N; a root mean square), which misses our bar of 0.2 eV, DD-PBE0's 8%, r²SCAN's 6% and HISS's 3%. HSE06's changes between metals were off by 22% of the measured changes, within our bar of 50%. In crystalline ZnO, the (0/−1) level's depth under the conduction edge was compared with a measured optical threshold. HSE06's was 45% too shallow (0.95 eV), which misses our bar of 0.3 eV, r²SCAN's 72%, DD-PBE0's 30% and HISS's 27%, though a threshold can overstate a level's depth. There HSE06 puts most of the neutral form's hole on N, as is observed. The level's change between oxides is unchecked. HSE06's gap of amorphous InGaZnO₄ is 21% under measured ones, and DD-PBE0's and HISS's are 8 to 9% over.", "cell": {"atoms": "In12 Ga12 Zn48 O84", "side_Å": 12.52, "film's_density_g/cm³": 5.7}, "site": "cell 4, site 118 (GaZn2), an O that was chosen at random, apart from its cell's others", "that_O_in_the_perfect_film": {"its_metals_(and_how_many_O_each_has)": "Ga at 1.82 Å (4 O), Zn at 1.89 Å (4 O), Zn at 1.92 Å (4 O)", "Bader_charge_e": -1.29, "electron's_potential_energy_over_the_mean_at_O_eV": 0.26, "atoms_within_3.5_Å_of_it_xyz": "O 0.00 0.00 0.00; Ga 0.35 -1.65 0.69; Zn 1.62 0.62 -0.75; Zn -1.61 0.99 -0.34; O -2.76 -0.61 -0.59; O 2.00 -1.63 1.44; O 0.45 -3.03 -0.58; O -0.90 -2.46 1.75; O 1.41 2.48 -1.39; O 2.19 -0.65 -2.30; Zn 1.09 -2.28 -2.22; O 3.40 0.75 0.00"}, "cell's_gap_eV": {"r²SCAN": 1.25, "HSE06": 2.41, "DD-PBE0": 3.32, "HISS": 3.31, "HSE06, relaxed": 2.46}, "calculated_static_permittivity_in_the_correction": 12.2, "charges": [{"charge": "+1", "starting_structures": "33, of which 2 shared their charge with a band, or had no bond to hold it", "it_is": "N bonded to an O", "bonds": ["O–N at 1.545 Å"], "its_anions": [{"atom": "O", "its_metals_(and_how_many_O_each_has)": "In at 2.19 Å (6 O), In at 2.27 Å (6 O), Zn at 2.44 Å (4 O)", "Bader_charge_e": -0.9}, {"atom": "N", "its_metals_(and_how_many_O_each_has)": "Ga at 1.93 Å (3 O), Zn at 1.97 Å (4 O), Zn at 2.06 Å (3 O)", "Bader_charge_e": -0.91}], "from_the_chosen_site_Å": 1.2, "film's_change": {"furthest_move": "O by 1.04 Å", "move_over_0.5_Å": "2 O and 2 Zn", "bonds_broken": "2 Zn–O", "bonds_made": "3 Zn–O"}, "atoms_within_3.5_Å_xyz": "O -0.66 -0.30 -0.27; N 0.66 0.30 0.27; Zn -0.22 2.06 0.14; Ga 1.43 -1.30 1.02; Zn 2.41 0.91 -0.62; In -1.69 -1.68 1.21; In -1.41 -1.24 -2.10; O 0.23 -2.18 2.09; O 1.54 -2.68 -0.27; O -1.86 2.52 1.07; O -0.87 2.85 -1.54; O -1.73 -2.85 -0.70", "its_own_atoms'_wavenumbers_cm⁻¹": [727, 639, 449, 326, 310, 230], "highest_filled_Kohn–Sham_level,_where_it's_over_the_valence_edge_and_lies_at_the_defect,_from_the_conduction_edge_eV": {"r²SCAN": -1.08, "HSE06": -2.09, "DD-PBE0": -2.99, "HISS": -2.97, "HSE06, relaxed": -2.0}, "formation_energy_eV": {"r²SCAN": 5.8, "HSE06": 6.12, "DD-PBE0": 6.57, "HISS": 6.96, "HSE06, relaxed": 6.14}, "of_which_the_images'_correction_in_r²SCAN_eV": 0.11, "to_add_for_a_free_energy_eV": {"against": "1 bar of N₂ and 0.2 bar of O₂", "100 °C": -0.08}}, {"charge": "0", "starting_structures": "6, of which 1 shared their charge with a band, or had no bond to hold it", "its_anions": [{"atom": "N", "its_metals_(and_how_many_O_each_has)": "Ga at 1.89 Å (3 O), Zn at 1.90 Å (3 O), Zn at 1.91 Å (3 O)", "Bader_charge_e": -1.14, "spin": 0.77}], "atoms_with_at_least_0.1_of_the_hole's_spin": [{"atom": "N", "its_metals_(and_how_many_O_each_has)": "Ga at 1.89 Å (3 O), Zn at 1.90 Å (3 O), Zn at 1.91 Å (3 O)", "Bader_charge_e": -1.14, "spin": 0.77, "is_the_defect's_own_atom": true}], "from_the_chosen_site_Å": 0.05, "film's_change": {"furthest_move": "Zn by 0.63 Å", "move_over_0.5_Å": "1 Zn", "bonds_broken": "1 Zn–O", "bonds_made": "1 Zn–O"}, "atoms_within_3.5_Å_xyz": "N 0.00 0.00 0.00; Ga 0.36 -1.72 0.69; Zn 1.63 0.56 -0.81; Zn -1.60 1.00 -0.30; O -2.77 -0.60 -0.61; O 2.01 -1.70 1.46; O 0.47 -3.09 -0.60; O 1.43 2.45 -1.45; O -0.89 -2.54 1.74; O 2.21 -0.71 -2.33; Zn 1.12 -2.35 -2.25; O 3.40 0.71 -0.04; O -1.95 2.29 -1.78", "formation_energy_eV": {"r²SCAN": 4.23, "HSE06": 4.4, "DD-PBE0": 4.41, "HISS": 4.5, "HSE06, relaxed": 4.39}}, {"charge": "−1", "starting_structures": "22", "it_is": "a nitride ion", "its_anions": [{"atom": "N", "its_metals_(and_how_many_O_each_has)": "Ga at 1.83 Å (3 O), Zn at 1.85 Å (3 O), Zn at 1.90 Å (3 O)", "Bader_charge_e": -1.53}], "from_the_chosen_site_Å": 0.48, "film's_change": {"furthest_move": "Zn by 0.22 Å"}, "atoms_within_3.5_Å_xyz": "N 0.00 0.00 0.00; Ga 0.37 -1.44 1.07; Zn 1.61 0.88 -0.24; Zn -1.51 1.15 0.06; Zn 1.06 -1.89 -1.65; O -2.83 -0.38 -0.14; O 0.60 -2.97 -0.10; O 2.38 -0.42 -1.96; O 2.01 -1.46 1.90; O -0.86 -2.27 2.16; O 1.48 2.76 -0.99; O -1.91 2.56 -1.35; Zn -0.15 2.77 -2.10; O -0.71 -2.28 -2.53; O 0.14 1.22 -3.26", "its_own_atoms'_wavenumbers_cm⁻¹": [739, 661, 235], "highest_filled_Kohn–Sham_level,_where_it's_over_the_valence_edge_and_lies_at_the_defect,_from_the_conduction_edge_eV": {"r²SCAN": -0.04, "HSE06": -0.85, "DD-PBE0": -1.71, "HISS": -1.51, "HSE06, relaxed": -0.92}, "formation_energy_eV": {"r²SCAN": 4.63, "HSE06": 4.52, "DD-PBE0": 4.17, "HISS": 4.44, "HSE06, relaxed": 4.49}, "of_which_the_images'_correction_in_r²SCAN_eV": 0.12, "to_add_for_a_free_energy_eV": {"against": "1 bar of N₂ and 0.2 bar of O₂", "100 °C": -0.06}}], "between_the_charges'_forms_in_r²SCAN_Å": {"+1 and 0": 1.2, "+1 and −1": 1.1, "0 and −1": 0.5}, "levels_from_the_conduction_edge_eV": {"(+1/−1)": {"r²SCAN": -0.59, "HSE06": -0.8, "DD-PBE0": -1.2, "HISS": -1.26, "HSE06, relaxed": -0.82}, "(+1/0)": {"r²SCAN": -1.57, "HSE06": -1.73, "DD-PBE0": -2.17, "HISS": -2.46, "HSE06, relaxed": -1.75}, "(0/−1)": {"r²SCAN": 0.39, "HSE06": 0.12, "DD-PBE0": -0.24, "HISS": -0.06, "HSE06, relaxed": 0.1}}, "those_levels_over_the_valence_edge_eV": {"(+1/−1)": {"r²SCAN": 0.66, "HSE06": 1.61, "DD-PBE0": 2.12, "HISS": 2.05, "HSE06, relaxed": 1.63}, "(+1/0)": {"r²SCAN": -0.32, "HSE06": 0.69, "DD-PBE0": 1.15, "HISS": 0.86, "HSE06, relaxed": 0.71}, "(0/−1)": {"r²SCAN": 1.64, "HSE06": 2.54, "DD-PBE0": 3.08, "HISS": 3.25, "HSE06, relaxed": 2.55}}, "correlation_energy_U,_the_second_electron's_level_less_the_first's_eV": {"r²SCAN": 1.96, "HSE06": 1.85, "DD-PBE0": 1.93, "HISS": 2.39, "HSE06, relaxed": 1.84}, "stablest_of_these_charges_at_the_conduction_edge,_before_any_hop": {"r²SCAN": "0", "HSE06": "0", "DD-PBE0": "−1", "HISS": "−1", "HSE06, relaxed": "0"}, "those_methods_agree_on_it": false, "formation_energy_of_this_site's_bare_vacancy,_before_any_settling_elsewhere,_by_charge_eV": {"+2": {"r²SCAN": 3.98, "HSE06": 4.43, "DD-PBE0": 5.28, "HISS": 5.72, "HSE06, relaxed": 4.46}, "0": {"r²SCAN": 3.85, "HSE06": 3.77, "DD-PBE0": 3.83, "HISS": 4.28, "HSE06, relaxed": 3.76}}, "energy_of_filling_it_from_½N₂,_with_electrons_at_the_conduction_edge_eV": {"from charge 0 to −1": {"r²SCAN": 0.78, "HSE06": 0.75, "DD-PBE0": 0.34, "HISS": 0.16, "HSE06, relaxed": 0.73}, "from charge +2 to −1": {"r²SCAN": 0.64, "HSE06": 0.09, "DD-PBE0": -1.11, "HISS": -1.28, "HSE06, relaxed": 0.03}}, "repeats": [{"method": "r²SCAN in VASP 6.6.1, with its usual PAW potentials (In_d, Ga_d, Zn, O and N), at 600 eV and at the same k-point and structures. Where a filled level lies within 0.5 eV of the conduction edge, the lower of a singlet and a triplet is taken. A charged cell's PBEsol start warns of BRMIX, as it begins from neutral atoms. The gases, the alignment, the gap and the edge are VASP's own, the last two from a run at Γ alone.", "cell's_gap_eV": 1.21, "formation_energy_by_charge_eV": {"+1": 5.7, "−1": 4.58}, "level_(+1/−1)_from_the_conduction_edge_eV": -0.56}], "notes": ["At charge −1, in r²SCAN, the highest filled level lies over the conduction edge or within 0.3 eV of it, so in a larger cell the band may take its electrons.", "In r²SCAN the level (+1/0) is under the valence edge, so that charge's holes would rather be in the band."], "note_on_the_runs": "A run of rough relaxations has up to four, with the time of all and the steps of the longest.", "run_times": ["rough r²SCAN relaxations of a search, in our DFT code, 30 runs (156 atoms): 62 to 1,932 s each on 4 vCPUs (AMD EPYC, Intel Xeon).", "relaxations with a learned potential, and not DFT, 2 runs (156 atoms): 5 to 8 s each on one shared H100.", "r²SCAN relaxation and single point, in our DFT code, 5 runs (156 atoms): 141 to 793 s each on 8 vCPUs (AMD EPYC, Intel Xeon).", "single points in HSE06, DD-PBE0, HISS, with the search for lower states, in our DFT code, 3 runs (156 atoms): 47 to 83 s each on one H100.", "HSE06 relaxation and single point, in our DFT code, 3 runs (156 atoms): 27 to 39 s each on one H100.", "r²SCAN force constants by finite differences, in our DFT code, 3 runs (156 atoms): 164 to 277 s each on 8 vCPUs (AMD EPYC).", "the molecule N₂ in each method, with its modes, in our DFT code (2 atoms): 216 s on 8 vCPUs (Intel Xeon).", "the molecule O₂ in each method, in our DFT code (2 atoms): 50 s on one H200.", "rough r²SCAN relaxations of a search, in our DFT code (156 atoms): 9 s on one H200.", "r²SCAN relaxation and single point, in our DFT code (156 atoms): 16 s on one H200.", "single points in HSE06, DD-PBE0, HISS, with the search for lower states, in our DFT code (156 atoms): 35 s on one H200.", "HSE06 relaxation and single point, in our DFT code (156 atoms): 25 s on one H200.", "single points in r²SCAN, HSE06, DD-PBE0, HISS, with the search for lower states, in our DFT code (156 atoms): 97 s on one H200.", "single points in HSE06, with the search for lower states, in our DFT code (156 atoms): 31 s on one H200."]}